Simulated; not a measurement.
{"formula": "Ca6Bi2AsP", "space_group": "P2_1/c", "property": "point defect", "of": {"defect": "C on Bi's site"}, "method": {"name": "r²SCAN+rVV10 supercell at one k-point, searched from several starting structures in PBEsol, corrected for its size, and set against HSE06's band edges", "program": "VASP 6.6.1, with our DFT code for the band edges and the permittivity, and pydefect 0.10.1 for the correction", "known_error": "Twenty-four acceptors' levels were 0.26 eV from measured ones on average, and mostly too deep; formation energies were 0.5 eV off for Schottky and Frenkel pairs, nearly all in halides, and a like calculation of neutral oxygen vacancies was 0.8 eV off."}, "notes": ["Charges from +3 to −1 were calculated, in a supercell of 60 atoms whose images lie 10.9 Å apart. There, at one mean-value k-point, away from Γ, VASP relaxed 20 defect structures with PBEsol, and then, with r²SCAN+rVV10, the best at each charge that the defect held. A relaxation stops, often at its first step in the second functional, once it is predicted to gain under 4 meV more in the first or 8 meV in the second, and that gain is counted. One that runs out of steps may have up to 50 meV left. The size correction (after Kumagai and Oba) uses a static permittivity of 17 to 25 by axis.", "The remaining notes are on the crystal's structure and ground state.", "Without spin–orbit coupling, the gap in r²SCAN+rVV10 of a compound of Pb, Bi or Po can be far wider than the real one, as it is in PbTe and Bi₂Te₃.", "With spin–orbit coupling a gap in r²SCAN+rVV10 is usually too narrow, so it needn't be nearer the real one than the gap without."], "caution": "Some of these results are doubtful; see the notes after them.", "structure": {"cell": {"a": 7.514, "b": 7.875, "c": 13.065, "beta": 125.12}, "sites": [["Ca", "4e", 0.1447, 0.0444, 0.2525], ["Ca", "4e", 0.2504, 0.6944, 0.054], ["Ca", "4e", 0.3635, 0.1993, 0.0547], ["Bi", "4e", 0.2678, 0.0653, 0.7499], ["As", "2a", 0, 0, 0], ["P", "2d", 0.5, 0, 0.5]], "relaxed_in": "r²SCAN+rVV10", "starting_structure": "a calculated one from the Alexandria database"}, "values": {"host_band_gap_eV": 1.37, "stable_charges": null, "transition_levels": [{"charges": "+3/+2", "above_valence_band_eV": 0.02, "below_conduction_band_eV": 1.35}, {"charges": "+2/+1", "above_valence_band_eV": null, "below_conduction_band_eV": null}, {"charges": "+1/0", "above_valence_band_eV": null, "below_conduction_band_eV": null}, {"charges": "0/-1", "above_valence_band_eV": 0.78, "below_conduction_band_eV": 0.59}], "formation_energy_with_fermi_level_at_valence_band_top_eV": {"+3": 3.56, "+2": 3.58, "+1": null, "0": 4.28, "-1": 5.06}, "formation_energy_with_fermi_level_in_mid_gap_eV": null, "growth_for_these_energies": {"favours_the_defect": "most", "chemical_potentials_from_elements_at_0_K_eV": {"C": -0.03, "Bi": -0.97}, "in_equilibrium_with": ["the phases into which the crystal would decompose, in its place", "solid Ca₃As₂ from our own calculations", "solid Ca₃BiP from OQMD", "solid Ca₃BiAs from Alexandria", "solid Ca₅Bi₂As (structure by analogy)", "solid Ca₂C₆P from our own calculations"]}, "unpaired_electrons": {"+3": 2, "+2": 1, "+1": 0, "0": 1, "-1": 0}, "capture_of_a_carrier": {"charge_before": -1, "captures": "hole", "zero_phonon_line_eV": 0.78, "relaxation_energy_eV": 0.38, "mean_phonon_energy_meV": 26, "huang_rhys_factor": 14.8, "classical_barrier_to_nonradiative_capture_eV": 0.1, "emission_peak_if_radiative_eV": 0.39, "emission_width_at_300_K_eV": 0.34}}, "ground_state": {"method": "r²SCAN+rVV10", "program": "our DFT code", "energy_above_hull_meV_per_atom": 6, "magnetic_order": "none"}, "notes_on_the_results": {"notes": ["Aligned by the mean electrostatic potential, HSE06's valence-band top lies 0.14 eV below r²SCAN+rVV10's, and its conduction-band bottom 0.05 eV below r²SCAN+rVV10's, whose gap is 1.28 eV with the supercell's settings. These values leave out spin–orbit coupling, which narrows the ground state's gap by 0.28 eV. Unless it is said below, a deep level stays put while those edges move, so its depth changes by that edge's shift.", "At a charge of −1, it has 5 Ca at 2.43 to 3.95 Å, where Bi had 8 Ca at 3.20 to 3.77 Å (of which 3 Ca are now 3.99 to 4.21 Å away), and lies 0.4 Å off the site, and one Ca atom has moved 1.0 Å towards the defect's site. At a charge of 0, with one unpaired electron and 75% of the atoms' spin on one C, it has 5 Ca at 2.38 to 3.97 Å, where Bi had 8 Ca at 3.20 to 3.77 Å (of which 3 Ca are now 4.03 to 4.43 Å away), and lies 0.5 Å off the site, and one Ca atom has moved 0.9 Å towards the defect's site. At a charge of +2, with one unpaired electron and 66% of the atoms' spin on one C, it has 1 As at 2.00 Å and 4 Ca at 2.52 to 2.58 Å, where Bi had 8 Ca at 3.20 to 3.77 Å (of which 4 Ca are now 4.62 to 6.01 Å away), and lies 2.3 Å off the site, and one Ca atom has moved 1.1 Å off its site. At a charge of +3, with two unpaired electrons and 60% of the atoms' spin on one C, it has 1 As at 1.92 Å and 4 Ca at 2.56 to 2.74 Å, where Bi had 8 Ca at 3.20 to 3.77 Å (of which 4 Ca are now 4.72 to 6.07 Å away), and lies 2.4 Å off the site, and 2 Ca atoms have moved 0.7 to 1.0 Å off their sites.", "These energies put the crystal 6 meV per atom above its competing phases of other formulas, which is within the functional's error, so it is taken as level with them, which narrows the chemical potentials' range or fixes them.", "At a charge of −1 the defect can capture a hole from the valence-band top, which frees 0.78 eV. The atoms then move, by 2.9 amu^½ Å in mass-weighted distance, and give 0.38 eV to phonons, so the emission peaks at 0.39 eV. Of that relaxation, 0.11 eV is the correction for the cell's size, mostly for the ions' polarisation beyond it. The motion and its forces are only those within the cell. By the forces that set off that motion, the phonons' mean energy is 26 meV, and so the Huang–Rhys factor is 15. That makes the band 0.23 eV wide at half its height in the cold, and 0.34 eV at 300 K. The two states' parabolas cross 0.10 eV up, which is the classical barrier to capture without light. Any error in HSE06's gap passes into these energies. Stiff modes rule the phonons' mean energy, so the Huang–Rhys factor is a lower bound. In our tests in GaN, this method's emission peaks were 0.15 to 0.9 eV too low.", "That near the valence-band top, and at so high a charge, (+3/+2) may not lie in the gap at all, given the error of the correction for the cell's size.", "The closed shell at a charge of +1 came out unstable beside a stable open one, from whose structure it wasn't started. So a lower form or spin of it may have been missed, and its energy and levels aren't settled. That charge may be the lowest in mid-gap, so the energy there isn't settled.", "These numbers aren't settled, and are only for information. The charges that came out stable are +3, +2, 0 and −1. With the Fermi level at the valence-band top, the formation energy came out at 4.08 eV at a charge of +1. Counted from the valence-band top, the runs put the level (+2/0) at 0.35 eV. In mid-gap the formation energy came out at 4.28 eV.", "The level (+3/+2) lies inside r²SCAN's own valence band, and would leave the gap if it moved with that edge to HSE06's. Its structure at a charge of +1 isn't described here, and may differ by bonds that are broken or made. Each charge's spin was chosen at a k-point that splits degenerate levels, and in PBEsol unless another came close there, so a higher one may be the true one. At a charge of +2 and +3 it has moved so far that it is really an interstitial beside a vacancy. Only the nearest neighbours are listed, so longer bonds may be left out."]}, "run_times": {"this_property": ["Our DFT code, r²SCAN single point (20 atoms, 18 k-points): 19 s on 4 vCPUs (AMD EPYC).", "Our DFT code, r²SCAN single point (20 atoms, 72 k-points): 20 s on 16 vCPUs (AMD EPYC).", "Our DFT code, r²SCAN single point with band energies (20 atoms, 18 k-points, bands at 53 k-points): 23 s on 16 vCPUs (AMD EPYC).", "Our DFT code, r²SCAN single point with band energies (20 atoms, 18 k-points, bands at 5 k-points): 26 s on 4 vCPUs (AMD EPYC).", "Our DFT code, HSE06 single point (20 atoms, 24 k-points): 3.4 min on 32 vCPUs (Intel Xeon).", "Our DFT code, r²SCAN single point with band energies (20 atoms, 36 k-points, bands at 4 k-points): 7 s on 16 vCPUs (AMD EPYC).", "Our DFT code, r²SCAN DFPT Γ-point phonons, permittivity and Born charges with their ground state (20 atoms, 36 k-points, further k-points of its own for the field's response): 4.8 min on 16 vCPUs (Intel Xeon).", "pydefect, finite-size charge corrections, 32 runs: 1 to 5 s each on 4 vCPUs, summing to 73 s.", "Its runs, timed or not, include those on the perfect crystal, and any on an element, but not those behind its hull of competing phases."]}}